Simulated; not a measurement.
{"formula": "La2YAs2", "space_group": "P4/mbm", "property": "magnetic moments under pressure", "method": {"name": "r²SCAN+rVV10, from cells of slightly less and more volume with the shape and atoms relaxed, at 0 K", "program": "dft", "known_error": "In our tests of r²SCAN on three strongly magnetic metals, the net moment's fall with pressure was within 12% of the measured one in two of them, but three times too small in YFe₂, and in 29 crystals whose d ln m/d ln V was 1 or more, another meta-GGA found no magnetic order in half, and typically differed by a factor of two in the rest."}, "caution": "The crystal's structure or ground state is in some doubt; see the notes after the results.", "values": {"log_moment_slope_with_log_volume": 2.09, "hydrostatic_bulk_modulus_GPa": 70.0}, "structure": {"cell": {"a": 8.034, "c": 4.201}, "sites": [["La", "4g", 0.1488, 0.6488, 0], ["Y", "2b", 0, 0, 0.5], ["As", "4h", 0.3404, 0.8404, 0.5]], "relaxed_in": "r²SCAN+rVV10", "starting_structure": "a calculated one from the Alexandria database"}, "ground_state": {"method": "r²SCAN+rVV10", "program": "dft", "energy_above_hull_meV_per_atom": 24, "magnetic_order": "ferromagnetic", "kind_of_order_is_decided_in_this_method": false}, "notes_on_the_results": {"notes": ["With 2% less and more volume (steps of 0.02 in ln V), and the shape and atoms relaxed, in the same magnetic order, the pressure changes by +1.46 and −1.34 GPa, which is a bulk modulus of 70.0 GPa. Each 1% of volume changes a by 0.32% and c by 0.35%.", "The integral of the spin density's size, which is 0.13 μB per atom, changes by −4.11% when squeezed and by +4.24% when stretched, so d ln m/d ln V is 2.09. The net moment changes by −0.024 and +0.025 μB per formula unit.", "The remaining notes are on the crystal's structure and ground state.", "The magnetic order is undecided, since the lowest states are too close to rank with confidence. DFT often gives a metal weak moments that the real one lacks, so this one's may not be real."]}, "run_times": {"this_property": ["r²SCAN+rVV10 relaxation in a fixed cell, 5 runs (10 atoms, 350 k-points, spin-polarised): from 24 s (1 step) to 34 s (3 steps) on 16 vCPUs (AMD EPYC), summing to 2.4 min."]}}